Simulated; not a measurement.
{"film": "amorphous ZrO₂", "guest": "Cr", "method": "Plane-wave PAW DFT in our DFT code, at Γ, in fixed periodic cells with one added atom of the guest. Many starts were proposed by a learned potential, and r²SCAN found every structure here, with a cutoff of 330 eV, coarse grids and a held total spin. Energies are single points at those structures, with a free spin and the program's search for lower electronic states, in r²SCAN, r²SCAN+rVV10 and PBEsol at 570 eV, and in HSE06 and DD-PBE0 at 510 eV. (The cutoffs are smooth, and the program's warnings quote their upper ends, 10% higher.) Another method may prefer another site, spin or path than r²SCAN's. DD-PBE0 is PBE0 with 1/ε∞ of exact exchange, here 0.22. A full shell with a wide gap was tested for a magnetic state only in r²SCAN. There is no spin–orbit coupling, and no thermal or zero-point term. A cell's highest filled and lowest empty Kohn–Sham levels are given where they lie at the guest, shifted for its images, which can put them outside the gap.", "cells": "The film is modelled by 6 periodic cells, with no surface, which were chosen from 12 for a low energy and a wide gap. First the learned potential PET-MAD-S 1.6 quenched them from the melt at a median rate of about 70 K/ps, with springs to keep hot anions from pairing. r²SCAN, in an earlier build of our DFT code, then aged each by keeping whichever of over 100 local disturbances lowered it, and r²SCAN+rVV10 relaxed it to zero stress. This record uses 3 of them.", "check_against_measurements": "We found no measured energy of solution or charge level to check these against. Ten ions' bonds in silica, two silicate glasses and As₂Se₃ were a mean of 3.7% from those in X-ray absorption, and mostly too long, which missed our mark of 3%. The measured ions have compensating charges nearby, which these lack, and six are in a glass of another composition.", "known_errors": "Cells scatter by a median 0.14 eV, and in 10 trials another seed's first search moved the stablest energy by a mean of 0.15 eV (each about 6% of a typical one), and at worst by 0.65 eV. In cells four times as large, 9 energies at charge +1 moved by a mean of 0.02 eV (about 1%), 16 at +2 by 0.10 eV (2%), and 10 at higher charges by 0.25 eV (5%), and at worst by 0.53 eV. About a tenth of charged sites have a potential that is centred away from the guest, and can be further off. VASP's r²SCAN, at the same structures, differed from 21 energies of solution by a mean of 0.04 eV (1.5%). A search twice as hard found a site over 0.1 eV lower for 16 of 81 charges, and ended that much higher for 3. Real films have rarer and deeper sites, and other defects, than a few small cells do, and their density may differ.", "film_alone": {"atoms_in_a_cell": {"O": 72, "Zr": 36}, "density_g_per_cm3": 5.51, "r²SCAN_permittivity_at_Γ_as_a_median_of_three_cells": {"static": 21.48, "optical": 4.61}, "gap_at_Γ_eV": {"r²SCAN": 4.1, "r²SCAN+rVV10": 4.09, "PBEsol": 3.59, "HSE06": 5.17, "DD-PBE0": 5.66}}, "definitions": "An energy of solution is that of moving one atom from its own crystal (antiferromagnetic bcc Cr, relaxed in each semilocal method on a dense mesh), or from the vacuum, to the lowest site found in a cell. Any electrons go to or from the middle of that method's gap. A real contact sets another Fermi level, and each eV higher adds the charge × 1 eV, so a negative energy needn't mean that the metal dissolves. A charge is the whole cell's, and needn't be the guest's oxidation state. Its images are corrected by Kumagai and Oba's scheme. Charges from 0 to +4 were tried. A learned potential relaxed over 100 starts in a cell, in its voids and its bonds, and at each charge r²SCAN relaxed the lowest few and some others. In cell 1 r²SCAN also started from low sites found there for Au, Nb and Ta. In cell 2 r²SCAN also started from low sites found there for Sc, Sn and W. In cell 3 r²SCAN also started from low sites found there for Ti, Ni and Ta. The guest replaces no atom, so a slow reaction with the film could end lower. A charge has values only if r²SCAN leaves no loose electron, hole or spin in the film in at least half of the cells, though the film's own bonds may take up or give a pair of electrons. A level under 0 or over the gap lies in a band. Two of the film's atoms count as bonded up to 0.33 Å over their covalent radii's sum, unless both are Si, Ge, B or P and they share two or more N, O or C neighbours. A bond is listed as broken or made only if their distance also changes by over 0.5 Å, and a metal's contacts with metals, Si or Ge aren't listed.", "stablest_charge_at_mid-gap": {"r²SCAN": "+3", "r²SCAN+rVV10": "+3", "PBEsol": "+3", "HSE06": "+3", "DD-PBE0": "+3"}, "its_mean_energy_of_solution_eV": {"from_its_crystal": {"r²SCAN": -2.65, "r²SCAN+rVV10": -2.79, "PBEsol": -1.56}, "from_the_free_atom": {"r²SCAN": -6.14, "r²SCAN+rVV10": -6.54, "PBEsol": -6.31, "HSE06": -6.0, "DD-PBE0": -5.98}}, "references'_moments_μB": {"the_free_atom": 6.0, "an_atom_of_its_crystal": {"r²SCAN": 2.4, "r²SCAN+rVV10": 2.4, "PBEsol": 0.0}}, "mean_charge_levels_over_the_valence_edge_eV": {"r²SCAN": {"+4/+3": 0.83, "+3/+2": 2.86}, "r²SCAN+rVV10": {"+4/+3": 0.82, "+3/+2": 2.86}, "PBEsol": {"+4/+3": 1.08, "+3/+2": 2.54}, "HSE06": {"+4/+3": 1.19, "+3/+2": 3.28}, "DD-PBE0": {"+4/+3": 1.49, "+3/+2": 3.54}}, "methods_agree_on": {"the_stablest_charge": true, "the_sign_from_its_crystal": true, "the_sign_from_the_free_atom": true}, "by_charge": {"+2": {"mean_from_its_crystal_eV": {"r²SCAN+rVV10": -1.97, "PBEsol": -0.82}, "mean_from_the_free_atom_eV": {"r²SCAN": -5.32, "r²SCAN+rVV10": -5.72, "PBEsol": -5.57, "HSE06": -5.3, "DD-PBE0": -5.27}, "r²SCAN_lowest_sites": {"cell 1": {"from_its_crystal_eV": -1.38, "charge_correction_in_that_eV": 0.32, "film's_bonds_changed": {"broken": {"Zr–O": 1}}, "neighbours_Å": "O 1.90, O 1.95, O 2.01, O 2.11, O 2.39", "guest's_Bader_charge_e": 1.47, "cell's_moment_μB": 4.0, "guest's_Hirshfeld_moment_μB": 3.39, "highest_filled_level": {"over_the_film's_valence_edge_eV": 1.96, "share_on_the_guest": 0.71}, "atoms_within_3.6_Å_of_the_guest_xyz": "O -0.04 1.85 -0.41; O -1.05 -1.63 0.16; O 0.09 -0.26 -2.00; O -1.00 0.60 1.76; O 1.76 -1.22 1.06; Zr -1.94 0.46 -2.25; O -2.71 1.29 -0.43; Zr -1.47 2.64 0.85; Zr -1.97 -1.27 2.09; O 2.55 1.20 1.49; Zr 0.51 -3.11 0.48; O 1.16 -2.75 -1.49; O 2.79 1.52 -1.11; Zr 3.37 -0.23 0.18"}, "cell 2": {"charge_correction_in_that_eV": 0.33, "film's_bonds_changed": {"made": {"Zr–O": 1}}, "neighbours_Å": "O 2.04, O 2.04, O 2.04, O 2.07", "guest's_Bader_charge_e": 1.47, "cell's_moment_μB": 4.0, "guest's_Hirshfeld_moment_μB": 3.56, "highest_filled_level": {"over_the_film's_valence_edge_eV": 1.95, "share_on_the_guest": 0.81}, "atoms_within_3.6_Å_of_the_guest_xyz": "O -1.77 -0.78 -0.62; O 2.03 0.03 0.09; O 0.38 -0.08 -2.00; O 0.22 -0.25 2.04; O -1.17 2.24 0.87; O 0.94 2.46 -1.10; O 0.74 -2.58 -1.25; Zr 2.26 -1.22 -1.66; Zr 2.23 0.13 2.17; Zr -1.69 -0.35 -2.61; Zr -0.33 -2.13 2.67; O -1.20 -3.12 1.07; O 1.43 -2.76 1.78; O 2.27 2.28 1.57"}, "cell 3": {"from_its_crystal_eV": -2.25, "charge_correction_in_that_eV": 0.05, "film's_bonds_changed": {"broken": {"Zr–O": 18}, "made": {"Zr–O": 19}}, "neighbours_Å": "O 1.96, O 1.98, O 2.04, O 2.19, O 2.44, O 2.59", "guest's_Bader_charge_e": 1.48, "cell's_moment_μB": 4.0, "guest's_Hirshfeld_moment_μB": 3.49, "highest_filled_level": {"over_the_film's_valence_edge_eV": 2.58, "share_on_the_guest": 0.77}, "atoms_within_3.6_Å_of_the_guest_xyz": "O 0.86 0.05 1.76; O 1.52 -1.00 -0.79; O -0.52 0.03 -1.98; O -1.71 0.61 1.22; O -0.73 -2.09 1.03; O 0.23 2.48 -0.73; Zr -1.54 1.83 -1.86; Zr 0.49 -1.85 -2.34; Zr -0.41 1.29 2.89; Zr -2.46 -1.25 1.86; Zr 0.72 -2.06 2.70"}}}, "+3": {"mean_from_its_crystal_eV": {"r²SCAN": -2.65, "r²SCAN+rVV10": -2.79, "PBEsol": -1.56}, "mean_from_the_free_atom_eV": {"r²SCAN": -6.14, "r²SCAN+rVV10": -6.54, "PBEsol": -6.31, "HSE06": -6.0, "DD-PBE0": -5.98}, "r²SCAN_lowest_sites": {"cell 1": {"from_its_crystal_eV": -1.91, "charge_correction_in_that_eV": 0.68, "film's_bonds_changed": {"broken": {"Zr–O": 7}, "made": {"Zr–O": 7}}, "neighbours_Å": "O 1.91, O 1.93, O 1.93, O 1.96, O 2.08", "guest's_Bader_charge_e": 1.82, "cell's_moment_μB": 3.0, "guest's_Hirshfeld_moment_μB": 2.67, "highest_filled_level": {"over_the_film's_valence_edge_eV": 0.56, "share_on_the_guest": 0.66}, "lowest_empty_level": {"over_the_film's_valence_edge_eV": 2.85, "share_on_the_guest": 0.65}}, "cell 2": {"from_its_crystal_eV": -2.81, "charge_correction_in_that_eV": 0.59, "film's_bonds_changed": {"broken": {"Zr–O": 4}, "made": {"Zr–O": 5}}, "guest's_Bader_charge_e": 1.89, "cell's_moment_μB": 3.0, "guest's_Hirshfeld_moment_μB": 2.73, "highest_filled_level": {"over_the_film's_valence_edge_eV": 0.53, "share_on_the_guest": 0.64}, "lowest_empty_level": {"over_the_film's_valence_edge_eV": 3.29, "share_on_the_guest": 0.59}}, "cell 3": {"from_its_crystal_eV": -3.23, "charge_correction_in_that_eV": 0.24, "film's_bonds_changed": {"broken": {"Zr–O": 17}, "made": {"Zr–O": 19}}, "neighbours_Å": "O 1.92, O 1.96, O 1.96, O 2.00, O 2.10, O 2.39", "guest's_Bader_charge_e": 1.85, "cell's_moment_μB": 3.0, "guest's_Hirshfeld_moment_μB": 2.69, "highest_filled_level": {"over_the_film's_valence_edge_eV": 0.61, "share_on_the_guest": 0.66}, "lowest_empty_level": {"over_the_film's_valence_edge_eV": 3.35, "share_on_the_guest": 0.62}, "atoms_within_3.6_Å_of_the_guest_xyz": "O 0.91 0.15 1.68; O 1.53 -0.89 -0.84; O -0.64 -0.08 -1.85; O -0.66 -1.75 0.70; O -1.63 0.69 1.12; O 0.27 2.27 -0.71; Zr -1.51 1.82 -1.90; Zr 0.51 -1.78 -2.43; Zr -0.35 1.43 2.79; Zr -2.43 -1.17 1.78; Zr 0.80 -1.97 2.64; O 1.78 -2.86 1.13"}}}, "+4": {"mean_from_its_crystal_eV": {"r²SCAN": -1.42, "r²SCAN+rVV10": -1.57, "PBEsol": -0.84}, "mean_from_the_free_atom_eV": {"r²SCAN": -4.91, "r²SCAN+rVV10": -5.31, "PBEsol": -5.59, "HSE06": -4.59, "DD-PBE0": -4.63}, "r²SCAN_lowest_sites": {"cell 1": {"from_its_crystal_eV": -0.65, "charge_correction_in_that_eV": 1.19, "film's_bonds_changed": {"broken": {"Zr–O": 7}, "made": {"Zr–O": 7}}, "neighbours_Å": "O 1.77, O 1.83, O 1.83, O 1.86, O 2.11", "guest's_Bader_charge_e": 2.03, "cell's_moment_μB": 2.0, "guest's_Hirshfeld_moment_μB": 1.85, "highest_filled_level": {"over_the_film's_valence_edge_eV": -0.03, "share_on_the_guest": 0.6}, "lowest_empty_level": {"over_the_film's_valence_edge_eV": 1.11, "share_on_the_guest": 0.63}}, "cell 2": {"charge_correction_in_that_eV": 0.98, "film's_bonds_changed": {"broken": {"Zr–O": 5}, "made": {"Zr–O": 5}}, "neighbours_Å": "O 1.76, O 1.78, O 2.01, O 2.04, O 2.13, O 2.21", "guest's_Bader_charge_e": 2.07, "cell's_moment_μB": 2.0, "guest's_Hirshfeld_moment_μB": 1.91, "highest_filled_level": {"over_the_film's_valence_edge_eV": 0.01, "share_on_the_guest": 0.55}, "lowest_empty_level": {"over_the_film's_valence_edge_eV": 1.13, "share_on_the_guest": 0.63}, "atoms_within_3.6_Å_of_the_guest_xyz": "O -1.20 -0.27 -1.26; O 0.83 1.36 -0.80; O -1.43 1.19 0.75; O -0.51 -1.63 1.11; O 0.99 0.87 1.67; O 1.41 -1.56 -0.67; Zr -2.20 1.82 -1.24; Zr 1.41 2.80 0.57; Zr -0.75 1.43 2.81; Zr 0.55 -3.26 0.35"}, "cell 3": {"from_its_crystal_eV": -2.03, "charge_correction_in_that_eV": 0.74, "film's_bonds_changed": {"broken": {"Zr–O": 19}, "made": {"Zr–O": 19}}, "neighbours_Å": "O 1.79, O 1.80, O 1.80, O 1.94, O 1.99", "guest's_Bader_charge_e": 2.04, "cell's_moment_μB": 2.0, "guest's_Hirshfeld_moment_μB": 1.87, "highest_filled_level": {"over_the_film's_valence_edge_eV": -0.03, "share_on_the_guest": 0.61}, "lowest_empty_level": {"over_the_film's_valence_edge_eV": 1.43, "share_on_the_guest": 0.61}, "atoms_within_3.6_Å_of_the_guest_xyz": "O 1.01 0.53 1.38; O -0.50 0.20 -1.72; O -0.57 -1.58 0.65; O 1.55 -0.77 -0.87; O -1.52 0.80 1.02; O 0.35 2.73 -0.86; Zr 0.64 -1.60 -2.52; Zr -2.40 -0.99 1.76; Zr -0.29 1.65 2.69; Zr -1.44 2.13 -1.95; Zr 0.87 -1.88 2.64; O 1.82 -2.70 1.05; O -0.84 -0.82 3.22"}}}}, "charges_with_no_value": {"0": "In r²SCAN an electron lies in the film, away from the guest, in most or all of the cells.", "+1": "In r²SCAN an electron lies in the film, away from the guest, in most or all of the cells."}, "run_times": ["the guest's starting places, by geometry alone, 3 runs: 5 to 6 s each on 4 vCPUs (AMD EPYC 9755).", "relaxations with a learned potential, and not DFT, 30 runs (109 atoms): 4 to 16 s each on one shared H100.", "relaxations at each charge, in r²SCAN at the searches' cutoff, in our DFT code, 3 runs (109 atoms): 175 to 252 s each on one H100.", "relaxations at each charge, in r²SCAN at the searches' cutoff, in our DFT code, 11 runs (109 atoms): 635 to 2,632 s each on 4 vCPUs (AMD EPYC 9755).", "single points in r²SCAN, then r²SCAN+rVV10, then PBEsol, with the search for lower states, in our DFT code, 12 runs (108 to 109 atoms): 92 to 463 s each on 8 vCPUs (AMD EPYC, AMD EPYC 9755).", "single points in HSE06, then DD-PBE0, with the search for lower states, in our DFT code, 3 runs (108 atoms): 14 to 18 s each on one H200.", "relaxations of the film with the guest taken out, in r²SCAN at the searches' cutoff, in our DFT code, 5 runs (108 atoms): 206 to 540 s each on 4 vCPUs (AMD EPYC 9755).", "single points in r²SCAN, with the search for lower states, in our DFT code, 5 runs (108 atoms): 97 to 286 s each on 8 vCPUs (AMD EPYC 9755).", "single points in HSE06, then DD-PBE0, with the search for lower states, in our DFT code, 9 runs (109 atoms): 26 to 57 s each on one H100.", "the free atom in r²SCAN, in our DFT code (1 atoms): 26 s on 8 vCPUs (AMD EPYC).", "the free atom in r²SCAN+rVV10, in our DFT code (1 atoms): 35 s on 8 vCPUs (AMD EPYC).", "the free atom in PBEsol, in our DFT code (1 atoms): 19 s on 8 vCPUs (AMD EPYC).", "the free atom in HSE06, in our DFT code (1 atoms): 29 s on 8 vCPUs (AMD EPYC).", "the free atom in DD-PBE0, in our DFT code (1 atoms): 68 s on 8 vCPUs (AMD EPYC 9755).", "the guest's own crystal, relaxed in r²SCAN, in our DFT code (2 atoms): 11 s on 8 vCPUs (AMD EPYC).", "the guest's own crystal, relaxed in r²SCAN+rVV10, in our DFT code (2 atoms): 11 s on 8 vCPUs (AMD EPYC).", "the guest's own crystal, relaxed in PBEsol, in our DFT code (2 atoms): 16 s on 8 vCPUs (AMD EPYC)."]}